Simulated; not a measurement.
{"formula": "Ca2BiMnO6", "space_group": "P2_1/m", "property": "magnetic ground state among collinear orders", "method": {"name": "r²SCAN+U (U = 1.7 eV on Mn)", "program": "dft", "known_error": "On oxides and halides with a U in our tests, it told rightly whether a magnet has a net moment or is an antiferromagnet in 158 of 184, missed measured ordered moments by 0.3 μB on average, and gave an order to 10 of 11 that really have none. Its competing phases and elements may have used any of our builds. Put on one zero, their energies agreed within 0.13 meV per atom in nine of ten, but about one magnetic run in fifty ended in another state."}, "notes": ["The moments are spins alone, and a site's is that within a sphere whose radius is about 0.4 of its atom's shortest bond.", "A label such as O2 counts that element's sites, in the structure's order.", "The values with spin–orbit coupling rest on a further run, with no atom moved and the spins started along c. All the others leave it out.", "In our tests on oxides, the gap in r²SCAN with a U missed measured ones by 0.5 eV on average, and was about as often too wide as too narrow."], "caution": "Some of these results are doubtful; see the notes after them.", "structure": {"cell": {"a": 5.609, "b": 7.827, "c": 5.704, "beta": 93.8}, "sites": [["Ca", "2e", 0.0136, 0.25, 0.5383], ["Ca", "2e", 0.5236, 0.25, 0.0679], ["Bi", "2a", 0, 0, 0], ["Mn", "2d", 0.5, 0, 0.5], ["O", "2e", 0.1203, 0.25, 0.9464], ["O", "2e", 0.4133, 0.25, 0.4583], ["O", "4f", 0.1843, 0.5566, 0.709], ["O", "4f", 0.3179, 0.5523, 0.2074]], "relaxed_in": "r²SCAN+U (U = 1.7 eV on Mn)", "starting_structure": "a calculated one from the Open Quantum Materials Database"}, "values": {"magnetic_order": "antiferromagnetic", "kind_of_order_is_decided_in_this_method": true, "net_moment_μB_per_formula_unit": 0.0, "site_moments_μB": {"Mn": [3.38, -3.38], "O2": [0.05, -0.05]}, "with_spin_orbit": {"sizes_of_spin_moments_μB": {"Mn": 3.38}}, "without_it_on_the_same_k_points": {"sizes_of_spin_moments_μB": {"Mn": 3.38}}, "list_of_orders": [{"order": "the ground state's order (spins opposed in none of the Mn–Mn pairs at 3.91 Å, all at 5.61 Å and none at 5.70 Å)", "energy_meV_per_magnetic_atom": -5.6}, {"order": "spins opposed in none of the Mn–Mn pairs at 3.91 Å, all at 5.61 Å and all at 5.70 Å", "energy_meV_per_magnetic_atom": -3.8}, {"order": "parallel spins", "energy_meV_per_magnetic_atom": 0}, {"order": "spins opposed in none of the Mn–Mn pairs at 3.91 Å, none at 5.61 Å and all at 5.70 Å", "energy_meV_per_magnetic_atom": 1.2}, {"order": "spins opposed in all of the Mn–Mn pairs at 3.91 Å, all at 5.61 Å and none at 5.70 Å", "energy_meV_per_magnetic_atom": 6.4}]}, "ground_state": {"method": "r²SCAN+U", "program": "dft", "energy_above_hull_meV_per_atom": 87}, "notes_on_the_results": {"notes": ["By their coarse meshes of k-points, the list's energies can be several meV off.", "Another structure of this formula, one from OQMD in space group Cmc2_1, lies 42 meV per atom below the crystal.", "Spins are parallel out to 3.91 Å, and opposed in all of the Mn–Mn pairs at 5.61 Å and in none at 5.70 Å. The spins form alternating (100) layers, 5.6 Å apart. The pairs that O bridges at over 140° are Mn–O–Mn at 3.91 Å (150°), all parallel.", "This is the lowest state found from 12 collinear starts. The list's distances and energies, per Mn, are from rougher runs with fewer k-points, on the structure relaxed from parallel spins. With the full k-points, and relaxed only where that promised a gain, this state lies 5.6 meV per Mn below parallel spins. Relaxing this order promised next to no gain, so its structure is the one to which the parallel start relaxed. The list leaves out further states, from +1.9 up.", "The electrons with a U may settle in several states, and this is the lowest that a search found in this cell.", "The ground state's band edges weren't searched for again with spin–orbit coupling, so its gap with that may be too wide."]}}